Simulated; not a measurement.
{"formula": "Cs2Pb(TeO3)2", "space_group": "R-3m", "property": "electric field gradients and quadrupole couplings", "method": {"name": "r²SCAN", "program": "dft", "known_error": "In our tests on 74 crystals, 83 quadrupole couplings of various elements lay typically 10% from the measured ones, and within 25% four times in five, though small ones can be far off."}, "notes": ["The gradients are for atoms at rest. Vzz is the tensor's principal value of largest size. A coupling is the size of eQVzz/h, for the isotope's tabulated quadrupole moment Q (Stone, IAEA, INDC(NDS)-0833, 2021).", "Spin–orbit coupling is left out, which can move the gradients at and beside Pb and Te. In our tests it moved some heavy elements' by next to nothing, and Bi's in Bi₂Se₃ by over half.", "We haven't compared a gradient at Pb with measurement, so the known error doesn't cover it.", "The remaining notes are on the crystal's structure and ground state.", "The gap in r²SCAN is typically 20 to 30% too narrow, by our tests.", "With spin–orbit coupling a gap in r²SCAN is usually too narrow, so it needn't be nearer the real one than the gap without."], "values": {"sites": {"Cs": {"Vzz_1e21_V_per_m2": -2.08, "asymmetry": 0.0, "isotope": "133Cs", "quadrupole_coupling_size_MHz": 0.172, "highest_NQR_line_MHz": 0.037}, "Pb": {"Vzz_1e21_V_per_m2": -1.27, "asymmetry": 0.0}, "Te": {"Vzz_1e21_V_per_m2": -38.7, "asymmetry": 0.0}, "O": {"Vzz_1e21_V_per_m2": 10.2, "asymmetry": 0.04, "Vzz_axis": "towards a neighbouring Te", "isotope": "17O", "quadrupole_coupling_size_MHz": 6.32, "highest_NQR_line_MHz": 1.9}}}, "structure": {"cell": {"a": 6.301, "c": 21.352}, "sites": [["Cs", "6c", 0, 0, 0.1926], ["Pb", "3a", 0, 0, 0], ["Te", "6c", 0, 0, 0.3741], ["O", "18h", 0.154, 0.846, 0.588]], "relaxed_in": "r²SCAN", "starting_structure": "a calculated one, made by putting other elements into a structure from the Materials Project or the Crystallography Open Database and relaxing it with the learned potential PET-OMat"}, "ground_state": {"method": "r²SCAN", "program": "dft", "energy_above_hull_meV_per_atom": 10, "magnetic_order": "none"}, "notes_on_the_results": {"notes": ["Among the atoms of O, Vzz lies along 3 different directions.", "By Löwdin's projections, O's p orbital along the axis of Vzz holds 1.46 electrons, and the two across it 1.76 each on average. These counts move charge from anions to cations, so they compare only between sites with like neighbours, and to about 0.03 electron. In our tests such counts followed large changes of a gradient, but not always those of about 10%."]}, "run_times": {"this_property": ["r²SCAN single point with electric field gradients (11 atoms, 196 k-points): 6 s on 4 vCPUs (AMD EPYC).", "r²SCAN single point (11 atoms, 196 k-points): 8 s on 4 vCPUs (AMD EPYC).", "Together these used 56 vCPU-seconds."]}}